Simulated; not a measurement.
{"formula": "NiGa5", "space_group": "I4/mcm", "property": "Raman spectrum", "method": {"name": "harmonic modes at Γ, from force constants by perturbation theory in r²SCAN", "program": "The DFT code, with our own scripts for the modes and their symmetries", "known_error": "In our tests on 8 metals, half of 23 measured Raman lines were met within 2.1%, but three were 13 to 15% off."}, "notes": ["The lines' areas aren't calculated.", "The k-points can move a metal's low modes far: in our tests a denser mesh raised one by half in one metal, and made a large imaginary one real in another."], "caution": "Some of these results are doubtful; see the notes after them.", "values": {"lines_allowed_by_symmetry": 9, "strongest_line_cm-1": null, "strongest_line_percent_of_area": null, "strongest_line_efficiency_1e-9_per_cm_per_sr": null, "total_efficiency_1e-9_per_cm_per_sr": null, "lines": [{"frequency_cm-1": 95, "symmetry": "Eg", "kinetic_energy_and_motion": "Ga 100%"}, {"frequency_cm-1": 121, "symmetry": "Eg", "kinetic_energy_and_motion": "Ga 99%"}, {"frequency_cm-1": 129, "symmetry": "B2g", "kinetic_energy_and_motion": "Ga 100%"}, {"frequency_cm-1": 136, "symmetry": "B1g", "kinetic_energy_and_motion": "Ga 100%"}, {"frequency_cm-1": 139, "symmetry": "Eg", "kinetic_energy_and_motion": "Ga 68%, Ni 32%"}, {"frequency_cm-1": 182, "symmetry": "Eg", "kinetic_energy_and_motion": "Ni 66%, Ga 34%"}, {"frequency_cm-1": 183, "symmetry": "A1g", "kinetic_energy_and_motion": "Ga 100%"}, {"frequency_cm-1": 195, "symmetry": "B2g", "kinetic_energy_and_motion": "Ga 100%"}, {"frequency_cm-1": 203, "symmetry": "A1g", "kinetic_energy_and_motion": "Ga 100%"}], "optical_modes_by_where_symmetry_allows_them": {"Raman": "2A1g + B1g + 2B2g + 4Eg", "infrared": "3A2u + 5Eu", "neither Raman nor infrared": "2A1u + 2A2g + 2B1u + B2u"}}, "structure": {"cell": {"a": 6.276, "c": 9.604}, "sites": [["Ni", "4a", 0, 0, 0.25], ["Ga", "4c", 0, 0, 0], ["Ga", "16l", 0.1505, 0.6505, 0.1431]], "relaxed_in": "r²SCAN", "starting_structure": "a calculated one from the Materials Project"}, "ground_state": {"method": "r²SCAN", "program": "dft", "energy_above_hull_meV_per_atom": 35, "magnetic_order": "none"}, "notes_on_the_results": {"notes": ["In r²SCAN the crystal has no gap, so any laser would be in resonance.", "A separate calculation of its harmonic spectrum, by frozen waves, found no imaginary mode at its own wavevectors."]}, "run_times": {"this_property": ["r²SCAN DFPT Γ-point phonons with their ground state (12 atoms, 8×8×8 k-mesh): 19 min on 16 vCPUs (AMD EPYC)."]}}